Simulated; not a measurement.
{"material": "amorphous Si₇₁B₂₁Ca₈ oxynitride with 20% N", "nominal_atomic_percent": {"B": 7.92, "Ca": 3.02, "N": 12.45, "O": 49.81, "Si": 26.79}, "how_its_cells_were_made": "The learned potential PET-MAD-S 1.6 cooled 6 melts of about 98 atoms (starting temperature 3900 to 4500 K) at 110 to 120 K/ps, with its pressure corrected to DFT's, to 45% of their starting temperature, and then to 300 K in a few ps. VASP, in r²SCAN+rVV10 without spin, then relaxed each glass's atoms and volume at 0 K. Springs kept the hot anions from pairing. So fast a quench leaves more disorder than a real glass has, and the composition may really crystallise or unmix.", "caution": "Some of these results are doubtful; see the notes after them.", "cell": "Number 6 of 6. One cell's values scatter about the glass's.", "atoms_in_the_cell": {"B": 8, "Ca": 3, "N": 12, "O": 49, "Si": 26}, "structure": {"method": "A learned potential's quench, last relaxed in r²SCAN+rVV10 by our DFT code.", "cubic_cell_side_angstrom": 11.058, "positions_angstrom": {"B": [[0.63, 8.11, 1.21], [8.46, 7.53, 6.95], [1.26, 10.31, 7.1], [2.9, 10.45, 8.78], [9.82, 0.79, 3.83], [6.15, 6.44, 4.15], [2.97, 4.53, 5.31], [0.14, 0.39, 5.09]], "Ca": [[7.86, 10.28, 5.81], [5.61, 2.69, 10.3], [4.04, 6.81, 10.88]], "N": [[7.02, 4.45, 9.32], [1.5, 3.2, 2.36], [2.97, 5.96, 5.21], [8.41, 8.2, 10.29], [5.37, 5.35, 7.15], [0.98, 10.93, 6.01], [7.74, 6.86, 7.86], [0.2, 0.94, 3.7], [1.79, 0.7, 1.27], [1.71, 9.69, 8.23], [5.08, 7.52, 4.11], [5.46, 5.17, 3.95]], "O": [[4.7, 10.44, 4.41], [3.84, 1.42, 5.88], [8.19, 4.39, 0.64], [8.5, 10.24, 1.04], [1.04, 7.76, 2.45], [1.7, 7.17, 7.31], [0.44, 1.84, 10.28], [9.71, 3.24, 2.52], [4.74, 2.73, 8.04], [5.38, 2.08, 4.0], [4.1, 9.64, 8.82], [3.7, 4.72, 9.19], [5.94, 6.95, 9.47], [3.24, 5.88, 2.52], [10.64, 7.49, 0.6], [7.66, 9.33, 3.96], [9.48, 5.82, 9.92], [2.98, 8.6, 5.37], [3.9, 9.84, 1.18], [9.75, 0.41, 5.19], [2.36, 7.52, 9.86], [2.92, 1.07, 3.52], [9.05, 8.42, 6.33], [6.24, 0.05, 2.0], [1.27, 9.16, 0.63], [9.51, 3.34, 9.6], [0.06, 5.41, 3.0], [7.74, 7.76, 1.84], [3.06, 0.67, 8.18], [9.72, 7.65, 3.48], [8.67, 0.78, 3.13], [6.18, 9.15, 0.27], [7.92, 1.84, 0.98], [1.14, 4.16, 9.41], [10.88, 7.87, 9.04], [2.97, 2.5, 10.41], [5.39, 9.02, 6.43], [0.68, 7.22, 4.96], [6.78, 9.38, 8.51], [7.48, 6.65, 4.22], [5.24, 0.59, 10.7], [3.14, 3.85, 4.13], [7.11, 3.48, 2.83], [2.77, 4.76, 0.54], [4.49, 3.53, 2.01], [3.02, 3.96, 6.57], [5.6, 0.33, 7.46], [10.96, 4.21, 0.54], [2.47, 10.9, 10.24]], "Si": [[4.04, 6.16, 3.92], [8.14, 7.93, 3.43], [2.4, 10.26, 0.75], [7.75, 8.84, 0.66], [2.57, 4.09, 10.16], [8.48, 4.55, 10.08], [4.29, 1.32, 7.39], [4.24, 0.97, 4.4], [4.23, 4.3, 7.62], [10.99, 3.4, 10.19], [2.09, 7.27, 5.76], [1.89, 1.35, 10.76], [7.81, 0.43, 1.81], [9.91, 7.34, 10.21], [5.36, 10.52, 0.72], [6.47, 5.67, 8.32], [7.21, 7.94, 9.13], [0.02, 4.04, 2.14], [5.37, 9.82, 7.85], [8.27, 3.25, 1.76], [1.43, 8.01, 8.68], [1.56, 1.51, 2.78], [0.09, 6.96, 3.49], [4.55, 8.91, 5.01], [2.98, 4.22, 2.29], [5.56, 3.57, 3.3]]}}, "density": {"method": "The volume that VASP's r²SCAN+rVV10 gave after the learned potential's quench.", "known_error": "It was 4% from the measured density (root mean square) in 45 oxide glasses and dense films.", "g_per_cm3": 2.32}, "thermal_conductivity": {"method": "Calculated by the harmonic theory of Allen and Feldman, in r²SCAN+rVV10 without spin, by our plane-wave PAW DFT code. That relaxed the cell's atoms again at its volume, to 0.003 eV/Å, and found its force constants by perturbation theory, at 500 eV and Γ. They were interpolated to 4×4×4 wavevectors, with the long-ranged forces of the Born charges. A mode's diffusivity sums its couplings to the others by the heat flux, and we gave that sum's delta function a Gaussian's standard deviation of 1.6 meV, which is four spacings of the lower half of the modes. The modes have Bose–Einstein statistics, and the structure is frozen at every temperature. Anharmonicity, the long free paths of sound waves, any electrons' heat and a film's interfaces are left out.", "known_error": "It usually reads low, and it failed its check on films. For about 55 bulk oxide glasses at room temperature, it gave a median 0.8 of the measured value, and 0.65 to 1.1 for eight in ten. About a quarter of those were measured as diffusivities, which we multiplied by our own heat capacities. For 19 oxide and nitride films the median was 0.8 too, but that range was 0.5 to 1.6, and it predicted the changes between one laboratory's films no better than assuming none. In–Zn and In–Ga–Zn oxides read 0.45 to 0.75, and no oxide of Hf or Zr could be checked. Other temperatures are nearly unchecked, and the cold values can be much lower still, as Si₃N₄'s was at 100 K.", "at_300_k_w_per_m_k": 0.87, "along_x_y_and_z_at_300_k_w_per_m_k": [0.888, 0.891, 0.831], "by_temperature_w_per_m_k": {"100 K": 0.414, "150 K": 0.585, "200 K": 0.708, "250 K": 0.8, "300 K": 0.87, "400 K": 0.967, "500 K": 1.03, "600 K": 1.07}}, "dielectric_response": {"method": "Perturbation theory in r²SCAN+rVV10 by our DFT code, on a shifted 2×2×2 mesh, with the ions' part from the harmonic modes at Γ. One soft mode can dominate that part in a cell.", "known_error": "These weren't themselves checked against measurements. In 356 oxide cells both constants were a median 2% above those of a method in VASP, whose static constant erred by about 25% against measured oxides. That one was 1.6 to 1.8 times too high for five of nine films with much La or Zr, and only 0.4 to 0.6 of the four highest measured constants, those of Nb₂O₅, SrTa₂O₆, LaLuO₃ and a bismuth borate.", "electronic_dielectric_constant": 2.47, "static_dielectric_constant": 5.67, "mean_born_charges_e": {"B": 2.09, "Ca": 2.4, "N": -1.98, "O": -1.7, "Si": 3.2}}, "notes_on_the_results": {"caution": ["In this cell, as last relaxed in r²SCAN+rVV10 by our DFT code, boron has only two neighbours within 2 Å at 2 of 8 sites. The learned potential's fast quench often leaves such atoms, which a real glass needn't have. In r²SCAN+rVV10, cells with them typically have a harmonic mode at 1,800 to 2,100 cm⁻¹, which cells without them lack."]}, "run_times": ["r²SCAN+rVV10 relaxation, perturbation theory with a field and Allen–Feldman sums in our DFT code (98 atoms): 392 s on 16 vCPUs (AMD EPYC)."]}